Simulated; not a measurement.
{"formula": "NaLiGa2Si4O12", "space_group": "C2", "property": "Bader charges", "method": {"name": "r²SCAN, with Bader's analysis of the density", "program": "our DFT code", "known_error": "In our tests on over 100 crystals, our DFT code's and VASP's mean charges of an element differed by 0.01 e in the median, and by about 0.3 e at most, in perchlorates, where our DFT code's match a calculation with all the electrons."}, "notes": ["Sites are numbered by element in the order of the structure's list, and are given only where an element's atoms differ by 0.05 e or more.", "A Bader charge is not an oxidation state: in a salt it's usually smaller, and in an alloy it also counts how the atoms share the space.", "Our own script averages the atoms' charges, and gives any maximum of the density on a bond between two like atoms of a non-metal or metalloid to those atoms.", "The remaining notes are on the crystal's structure and ground state.", "The gap in r²SCAN is typically 20 to 30% too narrow, by our tests."], "structure": {"cell": {"a": 9.553, "b": 8.652, "c": 5.275, "beta": 108.91}, "sites": [["Na", "2a", 0, -0.0017, 0], ["Li", "2b", 0, 0.551, 0.5], ["Ga", "2a", 0, 0.3925, 0], ["Ga", "2b", 0, 0.1958, 0.5], ["Si", "4c", 0.2049, 0.7036, 0.0028], ["Si", "4c", 0.2061, 0.8859, 0.5055], ["O", "4c", 0.1123, 0.3777, 0.3892], ["O", "4c", 0.1138, 0.2153, 0.8881], ["O", "4c", 0.1339, 0.5359, 0.9244], ["O", "4c", 0.1403, 0.0562, 0.4415], ["O", "4c", 0.1451, 0.8049, 0.7271], ["O", "4c", 0.1455, 0.787, 0.2262]], "relaxed_in": "r²SCAN", "starting_structure": "a calculated one from the Materials Project"}, "values": {"mean_charges_e": {"Na": 0.89, "Li": 0.92, "Ga": 2.07, "Si": 3.34, "O": -1.61}, "charges_of_unlike_sites_e": {"O1": -1.55, "O2": -1.54, "O3": -1.59, "O4": -1.58, "O5": -1.7, "O6": -1.7}, "mean_basin_volumes_Å3": {"Na": 7.5, "Li": 3.6, "Ga": 6.9, "Si": 2.7, "O": 14.2}}, "ground_state": {"method": "r²SCAN", "program": "our DFT code", "energy_above_hull_meV_per_atom": 10, "magnetic_order": "none"}, "run_times": {"this_property": ["Our DFT code, r²SCAN single point with Bader charges (20 atoms, 175 k-points): 7 s on 16 vCPUs (AMD EPYC)."]}}